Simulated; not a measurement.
{"compound": "Bi2(Et)4", "formula": "C8H20Bi2", "g_per_mol": 534.2, "ligands_with_charges_guessed_from_their_bond_lengths": {"Et": "C[CH2-], bound by 1 C"}, "crystal": "The start is a measured structure (at 170 K, Kuczkowski et al., 2011, doi:10.1021/om2005723; COD 4065117). As it's used here, it's in P2_1/c and is made of molecules, with 2 C8H20Bi2 in a primitive cell.", "method": "Plane-wave PAW DFT in VASP 6.6.1, at 520 eV, without spin–orbit coupling. rev-vdW-DF2 relaxed the crystal, with its cell and in its starting symmetry unless a mode at Γ proved clearly unstable, and the free molecule. r²SCAN-D4, r²SCAN+rVV10 and, in all but the dearest crystals, PBE0-D4 are single points on those structures. The compound is taken to stay this crystal and to evaporate whole: melting, other crystal forms, the loss of a ligand and decomposition weren't calculated, so a value doesn't show that it can be sublimed. Each molecule is in a cube that keeps it over 9 Å from its images, with a dipole correction. The crystal's k-mesh is 2×2×2 for its energies, in a primitive cell of 7.2×9.4×9.7 Å. PBE0's exact exchange is cut off at 7 Å in both phases. No other size of molecule was tried in the vapour. Every method shares rev-vdW-DF2's harmonic vibrations. The crystal has no thermal expansion or disorder, which overstates the entropy of sublimation and the pressure. The gas is ideal, with one conformer and any mirror image. Above its melting point the real pressure is the liquid's, which is lower. The vibrations come from finite differences, of 0.007 Å in the gas and 0.007 Å in the crystal, in a cell of 360 atoms at one k-point, with Phonopy and no dipole–dipole correction. Imaginary modes count as real, and none as under 8 cm⁻¹. By our own approximation, each group that can turn has a weak further spring, so that its entropy tends to a free rotor's and doesn't grow without limit.", "known_errors": ["In a check against measurements, rev-vdW-DF2 met our marks for enthalpies and temperatures, but missed our mark for changes between like compounds. They're mostly halides, carbonyls, cyclopentadienyls and β-diketonates, with no amide or alkoxide. Some vibrations, single points and gases' shapes were redone after its first scores.", "On 69 measured crystals the enthalpy's mean error was 13% in rev-vdW-DF2, 13% in r²SCAN-D4, 19% in r²SCAN+rVV10 and 11% in PBE0-D4, with biases of +8%, +3%, +17% and +3%. Part of that is the measurements', as two of one compound differ by 13% on average, in the 39 that have several. In rev-vdW-DF2 the change between 92 like pairs was off by 14 kJ/mol (81% of its mean size), with the right sign in 40 of the 53 changes of 10 kJ/mol or more.", "On 29, the kelvins at which a measured pressure is reached were off by 8%, 12%, 8% and 12%, in that order of methods, and the pressures by a mean 1.0, 1.6, 1.0 and 1.7 powers of ten. For the 16 metal-organics, hypothetical packings included, log10 of the calculated pressure over the measured one averaged +1.2, +1.9, +0.1 and +2.4, and 9 M(acac)3's entropies of sublimation were 12 to 20% too high, which r²SCAN+rVV10's high enthalpies offset.", "Hypothetical packings were off by 24% in 25 enthalpies and 15% in 6 temperatures, in rev-vdW-DF2. The worst temperature, ZrBr4's, was off by -44%.", "A second DFT program, our DFT code, repeated 44 early crystals' static energies on the same structures. It differed by a mean 1.5% in r²SCAN+rVV10, but was always lower in rev-vdW-DF2: by 4 to 7% for compounds with carbon, and by up to 18% for halides.", "In small crystals, 680 eV (six tested) or finer grids (five) moved the static energies by 0.6% at most. Another 3 Å on the least vacuum and the mesh's least repeat (eleven) moved them by up to 0.3%, or 2% in SbI3. A larger cell for the vibrations moved six crystals' entropies by up to 1.6%, and their lowest optical modes by up to 7%, but in 39 whose first cell had forces of over 0.04 eV/Å it moved the entropy by up to 6%, and in 17 of those a low mode by 10 to 58%. ", "For a random 30 early molecules of over 35 atoms, a longer search of the gas's shapes, from another seed, gained at most 0.6 kJ/mol (0.3% of the static energy). "], "spin": {"net_unpaired_electrons": "0", "about": "No other spin of the crystal's own molecule was calculated. The monomer's spin was chosen separately."}, "sublimation": [{"change": "Bi2(Et)4, crystal → Bi2(Et)4, gas", "static_energy_kJ_per_mol": {"rev-vdW-DF2": 99.9, "r²SCAN-D4": 94.6, "r²SCAN+rVV10": 106.5, "PBE0-D4": 98.8, "range": "11.9 kJ/mol, 12% of their mean size"}, "enthalpy_at_298_K_kJ_per_mol": {"rev-vdW-DF2": 96.2, "r²SCAN-D4": 91.0, "r²SCAN+rVV10": 102.8, "PBE0-D4": 95.2, "range": "11.8 kJ/mol, 12% of their mean size"}, "entropy_at_298_K_and_1_bar_J_per_mol_K": 242, "zero_point_change_kJ_per_mol": -2.9}, {"change": "1/2 Bi2(Et)4, crystal → BiC4H10 (the monomer), gas", "static_energy_kJ_per_mol": {"rev-vdW-DF2": 139.5, "r²SCAN-D4": 128.0, "r²SCAN+rVV10": 135.7, "PBE0-D4": 135.5, "range": "11.5 kJ/mol, 9% of their mean size"}, "enthalpy_at_298_K_kJ_per_mol": {"rev-vdW-DF2": 134.8, "r²SCAN-D4": 123.3, "r²SCAN+rVV10": 131.0, "PBE0-D4": 130.8, "range": "11.5 kJ/mol, 9% of their mean size"}, "entropy_at_298_K_and_1_bar_J_per_mol_K": 204, "zero_point_change_kJ_per_mol": -3.3}], "vapour_pressure_over_the_crystal": {"°C": [0, 25, 50, 100], "log10_Pa": {"r²SCAN-D4": [0.2, 1.7, 2.9, 4.9], "r²SCAN+rVV10": [-2.0, -0.4, 1.0, 3.2], "PBE0-D4": [-0.6, 1.0, 2.3, 4.3]}, "K_at_which_it_is_133_Pa_(1_Torr)": {"rev-vdW-DF2": 324, "r²SCAN-D4": 306, "r²SCAN+rVV10": 346, "PBE0-D4": 320, "range": "40 K, 12% of their mean size"}, "share_of_the_molecules_there": {"Bi2(Et)4": {"rev-vdW-DF2": 1.0, "r²SCAN-D4": 1.0, "r²SCAN+rVV10": 1.0, "PBE0-D4": 1.0}, "BiC4H10 (the monomer)": {"rev-vdW-DF2": 6e-09, "r²SCAN-D4": 3.1e-08, "r²SCAN+rVV10": 5.5e-07, "PBE0-D4": 1.6e-08}}}, "parts_of_the_first_static_energy_kJ_per_mol": {"parting_the_rigid_molecules_in_rev-vdW-DF2": 103.7, "their_relaxing_in_the_gas_in_rev-vdW-DF2": -3.9, "the_D4_term_of_r²SCAN-D4": 60.8, "the_D4_term_of_PBE0-D4": 111.1}, "in_rev-vdW-DF2": {"mean_bonds_Å": {"measured": {"Bi–Bi": 2.983, "Bi–C": 2.291}, "relaxed_crystal": {"Bi–Bi": 3.037, "Bi–C": 2.316}, "gas": {"Bi–Bi": 3.022, "Bi–C": 2.311}}, "crystal": {"density_g_per_cm3": 2.951, "short_contacts_between_molecules_Å": {"H···H": 2.19, "C···H": 2.86, "C···C": 3.6, "Bi···Bi": 4.33}, "lowest_optical_modes_at_Γ_cm-1": "16 25 30 33 36 39 52 53 55 68 79 81", "space_group": "P2_1/c", "hall_symbol": "-P 2ybc", "cell_Å_and_degrees": [9.418, 7.164, 9.68, 90.0, 112.978, 90.0], "fractional_sites": "Bi 0.4424 0.9184 0.1134; C 0.1324 0.1165 0.8714; C 0.1687 0.6217 0.9987; C 0.2247 0.1048 0.0397; C 0.3042 0.6777 0.9593; H 0.1980 0.1867 0.8135; H 0.0242 0.1960 0.8446; H 0.0994 0.9776 0.8199; H 0.2068 0.5796 0.1174; H 0.1048 0.5025 0.9303; H 0.0851 0.7365 0.9792; H 0.1566 0.0449 0.0993; H 0.2668 0.2424 0.0894; H 0.2672 0.7247 0.8422; H 0.3870 0.5625 0.9770"}, "gas": {"Bi2(Et)4": {"search": "The learned potential OrbMol-v2 relaxed 40 shaken starts, with any groups turned, and no other isomer tried. DFT relaxed the shape that it has in the crystal's start, and the potential's lowest. The first ended lower, by 0.7 kJ/mol.", "ligand_atoms_at_bonding_distance": "Bi has 2 C (×2)", "dipole_D": 0.12, "symmetry_within_0.3_Å": {"symmetry_number": 1, "is_chiral": true}, "lowest_modes_cm-1": "18 44 49 56 65 76 79 81 91 117 146 147", "structure_Å": "Bi -0.379 1.278 -0.732; Bi 0.473 -1.359 0.473; C 1.001 2.224 2.087; C 1.885 3.386 -1.532; C -2.346 -2.241 -0.950; C -1.344 -2.611 2.782; C -0.296 2.372 1.305; C 1.771 1.883 -1.307; C -0.878 -2.637 -0.904; C -1.108 -1.244 2.151; H 1.210 1.172 2.340; H 0.963 2.787 3.037; H 1.868 2.601 1.523; H 1.209 3.731 -2.330; H 2.910 3.676 -1.825; H 1.635 3.955 -0.622; H -2.479 -1.210 -1.316; H -2.919 -2.904 -1.622; H -2.820 -2.301 0.042; H -0.419 -3.026 3.212; H -2.089 -2.558 3.596; H -1.720 -3.341 2.047; H -0.505 3.425 1.062; H -1.160 1.984 1.865; H 2.438 1.532 -0.507; H 2.006 1.312 -2.218; H -0.746 -3.668 -0.539; H -0.406 -2.575 -1.896; H -2.027 -0.826 1.714; H -0.716 -0.518 2.879"}, "BiC4H10 (the monomer)": {"search": "The learned potential OrbMol-v2 relaxed 32 shaken starts, with its groups turned and its ligands swung about the metal. DFT relaxed the shape that it has in the crystal's start, and the potential's lowest. The first ended lower, by 2.2 kJ/mol.", "net_unpaired_electrons": 1, "ligand_atoms_at_bonding_distance": "Bi has 2 C", "dipole_D_in_r²SCAN": 0.33, "symmetry_within_0.3_Å": {"symmetry_number": 2, "is_chiral": true}, "lowest_modes_cm-1": "63 70 140 192 199 223 240 424 431 613 662 894", "structure_Å": "Bi 0.337 -0.304 -0.079; C -0.223 2.686 0.991; C -2.857 0.094 -0.267; C -0.018 1.282 1.549; C -1.629 0.204 -1.162; H 0.646 3.021 0.403; H -0.375 3.423 1.799; H -1.104 2.740 0.333; H -2.972 -0.921 0.144; H -3.783 0.330 -0.822; H -2.805 0.789 0.586; H -0.890 0.941 2.128; H 0.862 1.228 2.208; H -1.505 1.221 -1.565; H -1.681 -0.489 -2.015"}}}, "run_times": ["r²SCAN single point on a molecule, to choose its spin, in VASP, 2 runs (15 to 30 atoms): 64 to 65 s each on 16 vCPUs (AMD EPYC, Intel Xeon).", "rev-vdW-DF2 relaxation of a crystal and its cell in VASP (60 atoms): 188 s on 16 vCPUs (Intel Xeon).", "rev-vdW-DF2 force constants of a crystal by finite differences in VASP, 9 runs (360 atoms): 2,680 to 5,869 s each on 32 vCPUs (AMD EPYC, Intel Xeon).", "phonons and free energies from the force constants, in Phonopy (60 atoms): 5 s on 4 vCPUs (Intel Xeon).", "single points on a crystal, up to r²SCAN+rVV10, in VASP (60 atoms): 133 s on 16 vCPUs (AMD EPYC).", "single points on a crystal, up to PBE0, in VASP (60 atoms): 281 s on 16 vCPUs (Intel Xeon).", "rev-vdW-DF2 single point on a molecule in its crystal's shape, in VASP (30 atoms): 146 s on 16 vCPUs (AMD EPYC).", "a search of a molecule's shapes, with the learned potential OrbMol-v2, 2 runs (15 to 30 atoms): 23 to 48 s each on 8 vCPUs (Intel Xeon).", "rev-vdW-DF2 relaxation of a molecule in VASP, 4 runs (15 to 30 atoms): 177 to 849 s each on 16 vCPUs (AMD EPYC, Intel Xeon).", "rev-vdW-DF2 force constants of a molecule by finite differences in VASP, 5 runs (15 to 30 atoms): 1,262 to 1,907 s each on 16 vCPUs (AMD EPYC, Intel Xeon).", "single points on a molecule, up to r²SCAN+rVV10, in VASP, 2 runs (15 to 30 atoms): 303 to 1,350 s each on 16 vCPUs (AMD EPYC, Intel Xeon).", "single points on a molecule, up to PBE0, in VASP, 2 runs (15 to 30 atoms): 145 to 1,413 s each on 16 vCPUs (AMD EPYC, Intel Xeon)."]}